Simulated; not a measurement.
{"formula": "SrIrPtSn2", "space_group": "P4/nmm", "property": "surface energy and work function", "of": {"face": "(1 0 0)", "termination": "SrIrPtSn2, with SrIrPtSn2 at 2.35 Å beneath it as cut"}, "method": {"name": "r²SCAN on a slab", "program": "dft", "known_error": "In our r²SCAN tests, work functions were 0.2 eV too low on average and up to 0.7 (37 faces of 16 crystals), and five elements' mean surface energies within 21% of measurement; compounds' are untested."}, "notes": ["The surface stress is rough: in our test on one face of a metal, it went from 0.8 to 1.9 N/m with the mesh and the thickness.", "The slab is bare and stoichiometric. A learned potential (PET-OMat) chose its cut and starting positions, from which r²SCAN relaxed it, with its middle held. A reconstruction may have been missed, and no other thickness was tried.", "The values leave out spin–orbit coupling."], "values": {"surface_energy_J_per_m2": 0.9, "work_function_eV": 3.93, "tensile_surface_stress_averaged_over_directions_N_per_m": 1.4, "outer_atoms_move_out_from_slab_middle_A": {"Sr": -0.19, "Ir": -0.1, "Pt": -0.31, "Sn": {"least": 0.07, "greatest": 0.27}}}, "structure": {"origin_choice": 2, "cell": {"a": 4.698, "c": 10.368}, "sites": [["Sr", "2c", 0.25, 0.25, 0.2439], ["Ir", "2c", 0.25, 0.25, 0.6249], ["Pt", "2a", 0.75, 0.25, 0], ["Sn", "2b", 0.75, 0.25, 0.5], ["Sn", "2c", 0.25, 0.25, 0.8753]], "relaxed_in": "r²SCAN", "starting_structure": "a calculated one from the Open Quantum Materials Database", "slab": {"atoms": 30, "thickness_A": 14.1, "surface_cell": {"a": 4.7, "b": 10.37, "gamma": 90.0}}}, "ground_state": {"method": "r²SCAN", "program": "dft", "energy_above_hull_meV_per_atom": 20, "magnetic_order": "none"}, "notes_on_the_results": {"notes": ["The cut breaks 12.3 Sr–Sn (3.54 to 3.55 Å), 8.2 Sr–Ir (3.59 Å), 4.1 Ir–Sn (2.68 Å), 4.1 Pt–Sn (2.68 Å) and 4.1 Sr–Pt (3.45 Å) bonds per nm², for the two new faces together."]}, "run_times": {"this_property": ["The learned potential PET-OMat, first guess at the structure, which DFT may not use (10 atoms): 8 s on 4 vCPUs (Intel Xeon).", "The learned potential PET-OMat, screening and relaxations of candidate slabs, 3 runs (at most 112 atoms): from 60 s (1 face) to 4.8 min (13 faces) on 16 vCPUs, summing to 7.0 min.", "r²SCAN relaxation in a fixed cell, 5 runs (cell with vacuum): from 37 s (30 atoms, 32 k-points, 5 steps) to 2.5 min (40 atoms, 32 k-points, 5 steps) on 16 vCPUs (Intel Xeon), summing to 6.7 min.", "r²SCAN single point, 9 runs: from 14 s (10 atoms, 1,008 k-points) to 2.9 min (40 atoms, 72 k-points, cell with vacuum) on 16 vCPUs (Intel Xeon), summing to 12 min.", "Together these used 6.9 vCPU-hours.", "These runs were for 5 cuts of its faces together."]}}